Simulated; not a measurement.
{"formula": "Ba10MnRu4O20", "space_group": "I4/mmm", "property": "lattice thermal conductivity", "of": {"temperature_K": 600}, "method": {"name": "the phonons' Boltzmann equation with three-phonon, four-phonon and isotope scattering but none by electrons or spins, and wave-like tunnelling between branches, on forces from r²SCAN+U", "program": "The DFT code, phono3py 4.13 and FourPhonon 1.3, with our own scripts for the force constants", "known_error": "Our test against measurement left out runs that failed such a check."}, "notes": ["The crystal is taken as perfectly ordered, and any mixing of its elements on one kind of site, as in a solid solution, would usually lower the conductivity, and greatly if their masses differ widely.", "The forces are those of the ferromagnetic state that was calculated, at 0 K. Heat that the spins carry is left out, and so is their scattering of phonons. That scattering would lower the lattice's part, above all where the spins are disordered. In r²SCAN+U the crystal has no gap, or one of under 0.1 eV. Heat that electrons carry, which is most of a good metal's, is left out, and so is their scattering of phonons. In our test, InAs, InSb and black phosphorus, whose calculated gaps are under 0.1 eV, came within 13% of their measured conductivities. Cu, TiC and θ-TaN came within 15% of the lattice's part in published calculations that have that scattering, but W was 4 times as high. Al was about 2 to 3.5 times as high as published even without it. TiN, HfN, TaC and NbC, which were checked for their high values, were 4 to 9 times as high as published lattice parts.", "An element's sites are numbered in the order in which the structure lists them.", "The supercells' electrons are smeared by 0.2 eV, which weakens any anomaly that comes from the Fermi surface.", "Wavevectors q are in the reciprocal axes of the conventional cell.", "The remaining notes are on the crystal's structure and ground state.", "r²SCAN+U can choose the wrong magnetic order, or give one to a crystal that really has none."], "caution": "Some of these results are doubtful; see the notes after them.", "structure": {"cell": {"a": 4.009, "c": 66.518}, "sites": [["Ba", "4e", 0, 0, 0.0692], ["Ba", "4e", 0, 0, 0.1283], ["Ba", "4e", 0, 0, 0.2711], ["Ba", "4e", 0, 0, 0.3293], ["Ba", "4e", 0, 0, 0.4727], ["Mn", "2a", 0, 0, 0], ["Ru", "4e", 0, 0, 0.1998], ["Ru", "4e", 0, 0, 0.4006], ["O", "4c", 0, 0.5, 0], ["O", "4e", 0, 0, 0.0298], ["O", "4e", 0, 0, 0.169], ["O", "4e", 0, 0, 0.2305], ["O", "4e", 0, 0, 0.3701], ["O", "4e", 0, 0, 0.4304], ["O", "8g", 0, 0.5, 0.0995], ["O", "8g", 0, 0.5, 0.1998]], "relaxed_in": "r²SCAN+U (U = 1.7 eV on Mn)", "starting_structure": "a guess, made by putting other elements into another crystal's structure, and relaxing or resizing it with learned potentials"}, "values": {"conductivity_W_per_m_K": null}, "ground_state": {"method": "r²SCAN+U", "program": "dft", "energy_above_hull_meV_per_atom": 14, "magnetic_order": "ferromagnetic", "kind_of_order_is_decided_in_this_method": false}, "notes_on_the_results": {"notes": ["The conductivity isn't settled, since the fitted force constants miss the cubic forces by 25.1%, where the limit is 25%. That is a failure of the fit, which in a magnet or a metal can come of the electrons changing their state as the atoms move.", "The mesh of phonons is too coarse for it. The solution itself came to 2.54 W/(m K), as a mean over directions. That and the figures below may be far off, and count as no values. The force constants were fitted to the forces in 42 randomly displaced supercells, without the long-range forces of Born charges, which need a gap.", "By direction, the solution came to 2.39 W/(m K) in the plane of a and b, and 2.86 along c. These values by direction aren't settled, since the mesh of phonons is too coarse for them.", "The heat capacity is 2.61 MJ/(m³ K). In displacements as large as classical thermal motion's, the cubic forces are 26% of the harmonic ones. The strongest bonds set that figure, which says little of a loosely held atom. Over all the modes, most of which carry little heat, the phonons' widths are on average 6.7% of their frequencies. Four-phonon collisions make 7% of the scattering of those that carry the heat.", "Half of the heat is carried by phonons below 52 cm⁻¹, and nine tenths below 238, in a spectrum that reaches 592. Half is carried by free paths of over 13 nm, in modes that hold 0.79% of the heat capacity. Half is carried by phonons that are faster than 2.4 km/s, and half by those that live longer than 5.0 ps. These medians follow whichever modes still carry the heat, so more scattering can raise them.", "By frequency, in steps of 50 cm⁻¹ from zero, the shares of the heat are 49, 28, 5, 6, 3, 1, 2 and 2%, with 4% above 400. By branch, counted from the lowest at each wavevector, the first 6 carry 19, 12, 9, 6, 4 and 4%, and the other 99 together 45%.", "These are the 8 modes with the largest shares of the heat on this mesh of 150 wavevectors, each with its number of equivalent wavevectors, its frequency, speed and lifetime, and their joint share: branch 1 at q = (1/5, 0, 1/3), ×8, 45 cm⁻¹, 2.9 km/s, 7.9 ps, 4.4%; branch 1 at q = (0, 0, 1/3), ×2, 4 cm⁻¹, 2.5 km/s, 1,200 ps, 4.1%; branch 2 at q = (0, 0, 1/3), ×2, 4 cm⁻¹, 2.5 km/s, 1,200 ps, 4.1%; branch 1 at q = (1/5, 0, 2/3), ×8, 46 cm⁻¹, 2.8 km/s, 6.4 ps, 2.8%; branch 1 at q = (1/5, 0, 0), ×4, 45 cm⁻¹, 3.0 km/s, 8.5 ps, 2.7%; branch 4 at q = (0, 0, 2/3), ×2, 16 cm⁻¹, 2.4 km/s, 82 ps, 2.6%; branch 3 at q = (0, 0, 2/3), ×2, 16 cm⁻¹, 2.4 km/s, 82 ps, 2.6%; branch 2 at q = (1/5, 0, 1/3), ×8, 49 cm⁻¹, 2.4 km/s, 5.8 ps, 2.2%. The modes nearest Γ also stand for the longer waves that the mesh misses, so their shares, and those of the lowest frequencies, depend on the mesh.", "It would be 8% higher without four-phonon scattering, the same with one isotope of each element, and 1% lower by relaxation times, which treat every collision as resisting the flow. Tunnelling between modes gives 19% of it, or 0.49 W/(m K), which is left out of the shares of the heat above. Our own correction for the longest sound waves, which phono3py's mesh samples poorly, has taken 48% off the conductivity. In grains of 100 nm, whose walls scatter every phonon, it is 2.15 W/(m K), or 85% as much. That includes 0.49 W/(m K) of tunnelling, which was calculated again with the walls' scattering added to the modes' widths. Of the heat in those grains, tunnelling aside, half is carried below 65 cm⁻¹ and nine tenths below 272, and the lowest three branches carry 34%. Tunnelling isn't calculated again for the mean values without four-phonon scattering and with one isotope of each element, but is held at 0.49 W/(m K).", "By the fitted force constants, the lowest optical mode at Γ is 24 cm⁻¹, moving the atoms mostly perpendicular to c, with 61% of its kinetic energy on Ba (25% on Ba2 and 18% on Ba1), 24% on Ru (17% on Ru2) and 15% on O; and the lowest mode of the waves that double the cell, at the zone-boundary point q = (0, 0, 1), is 12 cm⁻¹, moving the atoms mostly perpendicular to c, with 62% of its kinetic energy on Ba (24% on Ba3 and 21% on Ba4), 23% on Ru (16% on Ru1) and 15% on O. Under 40 cm⁻¹ the fit can be off by tens of cm⁻¹, and can hide a weak instability. A mode can be low because its atoms are heavy, so these shares needn't show which atom is held most loosely.", "At 600 K its phonons are strongly damped. Heat then also shifts their frequencies, which is left out, and can change the value by a third or more. This cell is nearly made up of copies of a smaller one, whose branches it folds together, so tunnelling's share isn't settled. In our test, on structures that a learned potential relaxed and with its forces, practically pure MgO, Si and AlN in cells of 16 to 64 atoms got 11 to 25% less conductivity than in their own cells, and up to 22% of it counted as tunnelling, against under 1%.", "A separate calculation of its harmonic spectrum, by frozen waves, found no imaginary mode at its own wavevectors.", "The remaining notes are on the crystal's structure and ground state.", "The magnetic order is undecided, since the lowest states are too close to rank with confidence.", "The crystal comes out as a metal with its U, which suits insulators: a U favours moments, and an order of charges or orbitals that would open a gap can be missed.", "The ground state leaves out spin–orbit coupling, which is strong on Ru, and can change or remove the moments, and with them the order and any gap."]}, "run_times": {"this_property": ["Drawing of randomly displaced supercells: 3 s on 4 vCPUs (Intel Xeon).", "r²SCAN+U single point, 46 runs (spin-polarised): from 2.0 min (105 atoms, 15 k-points) to 10 min (175 atoms, 12 k-points) on 16 vCPUs, summing to 3.7 h.", "phono3py and FourPhonon, phonon Boltzmann transport with three-phonon scattering and randomly sampled four-phonon processes, after a fit of force constants to given forces (35 atoms, 150 three-phonon q-points): 18 min on 16 vCPUs (AMD EPYC).", "Together these used 64 vCPU-hours."]}}